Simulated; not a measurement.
{"formula": "ZrZn", "space_group": "Pm-3m", "property": "Seebeck coefficient against doping and temperature", "of": {"carriers": "electrons"}, "method": {"name": "Boltzmann equation at a constant relaxation time, on HSE06's bands with spin–orbit coupling, as our own script fitted them to its levels and r²SCAN's", "program": "The DFT code and BoltzTraP2 26.3.1", "known_error": "In our tests on five undoped semimetals at 300 K, it had the wrong sign in two, and missed the measured coefficients by 8 to 79 μV/K, while it gave another, Fe₂VAl, a false gap of about 1 eV. In later tests with the DFT code on ScAs and WSi₂, whose bands overlap by over 1 eV, it had the right signs, and missed their small coefficients by up to 7 μV/K. Our only test on a doped crystal whose bands overlap by over 0.1 eV in r²SCAN was Cu₃SbSe₄, which is really a semiconductor, and there it missed measured coefficients by up to 370 μV/K."}, "notes": ["BoltzTraP2 interpolated the bands from 655 k-points that symmetry leaves distinct, and misses further points near the edges by about 1 meV.", "Each mass is that of one parabolic band with as many electrons and the same conductivity or Seebeck coefficient. Those are of the electrons alone, and count the undoped crystal's own among them.", "While one sign of carrier conducts, the coefficient depends on how the relaxation time changes with energy, and not on its length. The second set of values has scattering in proportion to the density of states, which in doped crystals missed measurements by more, nearly always falling short, and sometimes had the wrong sign. Among undoped semimetals it had the measured sign in CoSi, NbP, NbAs, TaAs and ScAs, but on r²SCAN's bands not in Fe₂VAl.", "Doping only moves the Fermi level in the static crystal's bands, which is crude at 10²¹ per cm³. Phonon drag and polarons are left out, and whether the crystal can be so doped or so heated isn't calculated."], "caution": "Some of these results are doubtful; see the notes after them.", "structure": {"cell": {"a": 3.323}, "sites": [["Zr", "1a", 0, 0, 0], ["Zn", "1b", 0.5, 0.5, 0.5]], "relaxed_in": "r²SCAN", "starting_structure": "a measured one from the Crystallography Open Database"}, "values": {"net_doping_per_cm3": [1e+18, 1e+19, 1e+20, 1e+21], "seebeck_coefficient_microvolt_per_K": {"300 K": [35, 35, 30, -44], "600 K": [34, 33, 25, -57], "900 K": [21, 20, 14, -48]}, "seebeck_coefficient_with_scattering_by_density_of_states_microvolt_per_K": {"300 K": [-4, -4, -5, -2], "600 K": [-3, -4, -4, -2], "900 K": [-2, -2, -2, 0]}, "conductivity_over_relaxation_time_1e18_per_ohm_m_s": {"300 K": [81, 80, 75, 100], "600 K": [92, 92, 89, 110], "900 K": [110, 110, 110, 120]}, "undoped_seebeck_coefficient_microvolt_per_K": {"300 K": 35, "600 K": 34, "900 K": 21}, "undoped_seebeck_coefficient_with_scattering_by_density_of_states_microvolt_per_K": {"300 K": -4, "600 K": -3, "900 K": -2}, "undoped_conductivity_over_relaxation_time_1e18_per_ohm_m_s": {"300 K": 81, "600 K": 92, "900 K": 110}, "undoped_carriers_of_each_sign_per_cm3": {"300 K": 3.3e+20, "600 K": 4.1e+20, "900 K": 5.8e+20}, "fermi_level_above_the_conduction_band_bottom_eV": {"300 K": [0.44, 0.44, 0.45, 0.6], "600 K": [0.45, 0.45, 0.46, 0.58], "900 K": [0.46, 0.46, 0.47, 0.57]}, "conductivity_mass_in_electron_masses": {"300 K": [0.26, 0.26, 0.27, 0.28], "600 K": [0.27, 0.27, 0.27, 0.3], "900 K": [0.3, 0.3, 0.3, 0.34]}, "seebeck_mass_in_electron_masses": {"300 K": [0.53, 0.53, 0.61, 1.6], "600 K": [0.85, 0.85, 0.92, 1.5], "900 K": [1.1, 1.1, 1.1, 1.5]}, "highest_power_factor_over_relaxation_time_1e10_W_per_m_K2_s": {"300 K": 20, "600 K": 34, "900 K": 27}, "doping_at_that_power_factor_per_cm3": {"300 K": 1e+21, "600 K": 1e+21, "900 K": 1e+21}, "seebeck_coefficient_at_that_power_factor_microvolt_per_K": {"300 K": -44, "600 K": -57, "900 K": -48}, "overlap_of_these_bands_eV": 0.56}, "ground_state": {"method": "r²SCAN", "program": "dft", "energy_above_hull_meV_per_atom": 0, "magnetic_order": "none"}, "notes_on_the_results": {"notes": ["The bands are r²SCAN's, corrected by a fit to HSE06's own levels at 67 k-points. Near the edges the fit misses a point that is left out of it by about 7 meV, on average.", "The bands have an overlap of 0.56 eV, against an overlap of 0.51 eV in r²SCAN with spin–orbit coupling. A narrow gap or an overlap can change much with the method, and these results with it.", "Within 0.3 eV of their bottom, the conduction bands have minima at M (3 valleys). Valleys with a barrier of under 15 meV between them count as one.", "If the real crystal has a gap, even HSE06 may leave it too narrow or closed, since the structure was relaxed without one, which can move the bonds that set it.", "The undoped crystal's own electrons and holes change the coefficient by 10 μV/K or more up to 10²⁰ per cm³ at 300 K, up to 10²¹ at 600 K and up to 10²¹ at 900 K, and the second set's often at heavier doping and lower temperature too. Those values, of which some even have their sign reversed, hang on the overlap, and on giving electrons and holes the same relaxation time.", "The undoped values hang on the overlap, and the coefficient above all on the assumption that electrons and holes have the same relaxation time. At 300, 600 and 900 K the two sets disagree even in its sign, so the bands alone don't settle it.", "The highest power factor is sought among the dopings of 10¹⁷ to 10²¹ per cm³ that give the coefficient the carriers' own sign, and leave the Fermi level within 0.5 eV of the overlap. At 300, 600 and 900 K it is still rising at one of those limits. At 300, 600 and 900 K its coefficient is under 100 μV/K in size, so the carriers' own conduction of heat would leave a poor thermoelectric."]}, "run_times": {"this_property": ["r²SCAN+SOC single point with band energies, 7 runs (2 atoms, 1,372 k-points): from 7 s (bands at 19 k-points) to 14 s (bands at 255 k-points) on 4 vCPUs (AMD EPYC), summing to 70 s.", "Gaussian-process model of a hybrid's correction to the bands, 3 runs: 2 to 3 s each on 4 vCPUs (AMD EPYC), summing to 8 s.", "HSE06+SOC single point with band energies, 2 runs (2 atoms, 256 k-points, light settings): 3.1 min (bands at 20 k-points) and 4.5 min (bands at 28 k-points) on 16 vCPUs (AMD EPYC).", "BoltzTraP2, band interpolation and Boltzmann transport (2 atoms, 4 bands, 655 irreducible k-points): 97 s on 4 vCPUs (AMD EPYC).", "BoltzTraP2, band interpolation and search for valleys (2 atoms, 4 bands, 655 irreducible k-points): 88 s on 4 vCPUs (AMD EPYC).", "Together these used 2.3 vCPU-hours."]}}